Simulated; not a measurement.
{"formula": "Sr3MgIn2", "space_group": "Cmmm", "property": "electric field gradients and quadrupole couplings", "method": {"name": "r²SCAN", "program": "dft", "known_error": "In our tests on 74 crystals, 83 quadrupole couplings of various elements lay typically 10% from the measured ones, and within 25% four times in five, though small ones can be far off."}, "notes": ["The gradients are for atoms at rest. Vzz is the tensor's principal value of largest size. A coupling is the size of eQVzz/h, for the isotope's tabulated quadrupole moment Q (Stone, IAEA, INDC(NDS)-0833, 2021). A site's number counts its element's sites in the structure's order.", "Spin–orbit coupling is left out, which can move the gradients at and beside In. In our tests it moved some heavy elements' by next to nothing, and Bi's in Bi₂Se₃ by over half."], "caution": "Some of these results are doubtful; see the notes after them.", "values": {"sites": {"Sr1": {"Vzz_1e21_V_per_m2": -1.34, "asymmetry": 0.83, "isotope": "87Sr", "quadrupole_coupling_size_MHz": 9.86, "highest_NQR_line_MHz": 1.55}, "Sr2": {"Vzz_1e21_V_per_m2": -0.71, "asymmetry": 0.18, "isotope": "87Sr", "quadrupole_coupling_size_MHz": 5.27, "highest_NQR_line_MHz": 0.876}, "Mg": {"Vzz_1e21_V_per_m2": -0.31, "asymmetry": 0.22, "isotope": "25Mg", "quadrupole_coupling_size_MHz": 1.5, "highest_NQR_line_MHz": 0.447}, "In": {"Vzz_1e21_V_per_m2": 2.97, "asymmetry": 0.46, "Vzz_axis": "along c", "isotope": "115In", "quadrupole_coupling_size_MHz": 55.5, "highest_NQR_line_MHz": 9.09}}}, "structure": {"cell": {"a": 5.802, "b": 17.459, "c": 4.066}, "sites": [["Sr", "2a", 0, 0, 0], ["Sr", "4i", 0, 0.3273, 0], ["Mg", "2c", 0.5, 0, 0.5], ["In", "4j", 0, 0.1594, 0.5]], "relaxed_in": "r²SCAN", "starting_structure": "a calculated one from the Alexandria database"}, "ground_state": {"method": "r²SCAN", "program": "dft", "energy_above_hull_meV_per_atom": 40, "magnetic_order": "none"}, "notes_on_the_results": {"notes": ["At In, a coarser mesh of k-points changes the gradient by 12%.", "By Löwdin's projections, In's p orbital along the axis of Vzz holds 0.70 electrons, and the two across it 0.81 each on average. These counts move charge from anions to cations, so they compare only between sites with like neighbours, and to about 0.03 electron. In our tests an imbalance of under 0.2 electron followed the gradient poorly.", "At Sr1, Sr2 and Mg, a coarser mesh of k-points may change the gradient by up to a quarter, or by 0.04 × 10²¹ V/m² where it is small.", "Where the asymmetry is near 1, Vzz's sign and axis say little."]}, "run_times": {"this_property": ["r²SCAN single point with electric field gradients, 2 runs (6 atoms): 7 s (936 k-points) and 20 s (1,920 k-points) on 16 vCPUs.", "r²SCAN single point (6 atoms, 432 k-points): 19 s on 4 vCPUs (Intel Xeon).", "Together these used 8.5 vCPU-minutes."]}}